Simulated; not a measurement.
{"formula": "Ca2AuP", "space_group": "Amm2", "property": "relaxed structure and formation energy", "method": {"name": "r²SCAN", "program": "dft", "known_error": "On compounds other than oxides and halides in our tests, it missed measured formation enthalpies by 0.06 eV per atom and volumes by 1.6% on average. Its competing phases and elements may have used any of our builds. Put on one zero, their energies agreed within 0.13 meV per atom in nine of ten, but about one magnetic run in fifty ended in another state."}, "notes": ["A learned potential took the relaxation's first steps, and DFT finished it. No distortion of lower symmetry was looked for, except any that an order of spins or orbitals brings, so the crystal may be unstable against one.", "The values with spin–orbit coupling rest on a further run, with no atom moved. All the others leave it out.", "The hull is built from a list of measured and predicted phases of these elements, in the same method. Most of those were relaxed by a learned potential and then loosely by DFT, which in a few left the potential's cell as it was.", "In our tests the cohesive energies of 22 transition metals missed by 0.4 eV per atom on average, and a compound carries its elements' errors in proportion.", "A label such as Ca1 counts that element's sites, in the structure's order.", "The formation energy is relative to fcc Ca, fcc Au and black P (measured enthalpies usually start from red P or else from white P, which lies higher)."], "caution": "Some of these results are doubtful; see the notes after them.", "values": {"formation_energy_eV_per_atom": -1.056, "energy_above_hull_meV_per_atom": 69, "cohesive_energy_eV_per_atom": 3.8, "band_gap_eV": 0.0, "states_at_fermi_level_per_eV_per_atom": 0.13, "unenhanced_sommerfeld_coefficient_mJ_per_K2_per_mol_of_atoms": 0.31, "density_g_per_cm3": 5.43, "volume_Å3_per_atom": 23.57, "magnetic_order": "none", "formation_energy_with_spin_orbit_eV_per_atom": -1.058, "band_gap_with_spin_orbit_eV": 0.0, "states_at_fermi_level_with_spin_orbit_per_eV_per_atom": 0.13, "dimensions_of_bonding": 3, "is_polar": true, "nearest_neighbours_Å": {"Au–P": 2.79, "Ca–P": 3.0, "Ca–Au": 3.01}, "neighbours": {"Ca1": "4 P at 3.00 Å and 3 Au (1 at 3.07 and 2 at 3.12 Å) [CaP₄, all to one side, with angles of 84, 91 and 157°]", "Ca2": "4 Au at 3.01 Å and 3 P (1 at 3.02 and 2 at 3.16 Å)", "Au": "2 P at 2.79 Å and 7 Ca (4 at 3.01, 1 at 3.07 and 2 at 3.12 Å)", "P": "2 Au at 2.79 Å and 7 Ca (4 at 3.00, 1 at 3.02 and 2 at 3.16 Å)"}, "shortest_distances_of_other_pairs_Å": {"Ca–Ca": 3.71}, "lowest_mixture_of_other_formulas": [{"formula": "Ca3Au5", "space_group": "P-62m", "share_of_atoms": 0.364, "formation_energy_eV_per_atom": -0.8, "structure_is_from": "Alexandria"}, {"formula": "Ca4P3", "space_group": "Pbam", "share_of_atoms": 0.318, "formation_energy_eV_per_atom": -1.341, "structure_is_by_analogy": true}, {"formula": "Ca8AuP5", "space_group": "I-4", "share_of_atoms": 0.318, "formation_energy_eV_per_atom": -1.28, "structure_is_by_analogy": true}], "energy_above_that_mixture_meV_per_atom": 69}, "structure": {"cell": {"a": 4.292, "b": 4.029, "c": 10.907}, "sites": [["Ca", "2a", 0, 0, 0], ["Ca", "2b", 0.5, 0, 0.278], ["Au", "2a", 0, 0, 0.7185], ["P", "2b", 0.5, 0, 0.5548]], "relaxed_in": "r²SCAN", "before_relaxation": {"source": "a calculated one from the Alexandria database", "space_group": "Amm2", "cell": {"a": 4.318, "b": 4.056, "c": 10.931}, "sites": [["Ca", "2a", 0, 0, 0], ["Ca", "2b", 0.5, 0, 0.2789], ["Au", "2a", 0, 0, 0.7177], ["P", "2b", 0.5, 0, 0.5545]]}}, "notes_on_the_results": {"notes": ["The states at the Fermi level are averaged over about 0.1 eV. Its bands overlap so little that this average may be what gives it most of them, so they and the Sommerfeld coefficient are only rough.", "Through its 4 P, Ca1 shares edges with 6 Ca, and corners with 12 Ca (Ca–P–Ca 79 to 157°). Through its 3 P, Ca2 shares edges with 2 Ca, and corners with 14 Ca (Ca–P–Ca 79 to 140°). That count leaves out Au.", "Another structure of this formula, one from Alexandria in space group P2_1/m, lies 47 meV per atom below the crystal. That structure has a formation energy of −1.104 eV per atom and 23.7 Å³ per atom, and is listed with 8 atoms in its primitive cell. On its own mesh of k-points, that structure's gap is 0.9 eV in r²SCAN (a full calculation, which looks between those k-points, may find it up to 1 eV narrower, or closed).", "No moments survive from a start with parallel spins.", "Any gap is under 0.05 eV, as the valence and conduction bands touch or nearly do.", "With spin–orbit coupling it has no gap, as the valence and conduction bands overlap by at least 0.17 eV. Without it there is none, as they overlap by at least 0.02 eV. The two overlaps come from different k-points, so a change in them needn't all be the coupling's.", "Its bands, in r²SCAN, touch or overlap only slightly, and that functional can close a real gap."]}, "run_times": {"relaxation_and_ground_state": ["The learned potential PET-MAD, first guess at the structure, which DFT may not use (4 atoms): 12 s on 4 vCPUs (AMD EPYC).", "r²SCAN single point, 3 runs (4 atoms): from 10 s (320 k-points, light settings) to 15 s (320 k-points, spin-polarised, light settings) on 4 vCPUs (Intel Xeon), summing to 38 s.", "r²SCAN relaxation (4 atoms, 420 k-points, 5 steps): 19 s on 4 vCPUs (Intel Xeon).", "r²SCAN relaxation (4 atoms, 2,160 k-points, 5 steps): 22 s on 16 vCPUs (Intel Xeon).", "r²SCAN single point with band energies, 3 runs (4 atoms, 480 k-points): from 16 s (bands at 15 k-points) to 24 s (bands at 358 k-points) on 4 vCPUs (Intel Xeon), summing to 57 s.", "r²SCAN single point with band energies (4 atoms, 480 k-points, bands at 1,285 k-points): 14 s on 16 vCPUs (Intel Xeon).", "r²SCAN single point with density of states (4 atoms, 1,890 k-points): 15 s on 16 vCPUs (Intel Xeon).", "r²SCAN+SOC single point with density of states (4 atoms, 1,890 k-points): 40 s on 16 vCPUs (Intel Xeon).", "r²SCAN+SOC single point with band energies (4 atoms, 1,890 k-points, bands at 14 k-points): 28 s on 16 vCPUs (Intel Xeon).", "Together these used 40 vCPU-minutes."]}}